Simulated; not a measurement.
{"formula": "ZrAl3", "space_group": "Pm-3m", "property": "plasma frequency and Fermi velocity", "method": {"name": "r²SCAN", "program": "The DFT code and BoltzTraP2 26.3.1", "known_error": "In our tests on 28 metals, its plasma frequencies missed the measured ones by 13% in the median and were mostly too high, most of all in the magnets Fe and FeSn, at 1.7 and 2.6 times the measured."}, "notes": ["BoltzTraP2 interpolated the bands from 140 irreducible k-points. The sums over the Fermi surface are at 300 K, without spin–orbit coupling. The plasma frequency is Drude's, unscreened. All electrons are taken to have one mean free path λ, which isn't calculated. Correlations that make electrons heavier are left out.", "The remaining notes are on the crystal's structure and ground state.", "A real form can lie above another if it is made at high pressure or temperature. DFT can also misrank two forms, as r²SCAN puts rutile above anatase, and hcp Co above bcc."], "values": {"plasma_frequency_eV": 6.89, "rms_fermi_velocity_1e5_m_per_s": 8.81, "resistivity_times_mean_free_path_1e-16_ohm_m2": 9.7}, "structure": {"cell": {"a": 4.086}, "sites": [["Zr", "1a", 0, 0, 0], ["Al", "3c", 0, 0.5, 0.5]], "relaxed_in": "r²SCAN", "starting_structure": "a calculated one from the Materials Project"}, "ground_state": {"method": "r²SCAN", "program": "dft", "energy_above_hull_meV_per_atom": 24, "magnetic_order": "none"}, "notes_on_the_results": {"notes": ["On their own k-mesh, these sums have 0.40 states per eV and atom at the Fermi level.", "The remaining notes are on the crystal's structure and ground state.", "The crystal lies 24 meV per atom above another structure of this formula, a measured one (COD 2100751) in space group I4/mmm."]}, "run_times": {"this_property": ["r²SCAN single point with band energies, 3 runs (4 atoms, 686 k-points): from 5 s (bands at 55 k-points) to 8 s (bands at 320 k-points) on 4 vCPUs (AMD EPYC), summing to 20 s.", "BoltzTraP2, band interpolation and Boltzmann transport, 2 runs (4 atoms, 4 bands): 11 s (55 irreducible k-points) and 12 s (140 irreducible k-points) on 4 vCPUs (AMD EPYC).", "Together these used 2.9 vCPU-minutes."]}}